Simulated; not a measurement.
{"formula": "MoZn6", "space_group": "Fm-3m", "property": "magnetic moments under pressure", "method": {"name": "r²SCAN, from cells of slightly less and more volume with the shape and atoms relaxed, at 0 K", "program": "dft", "known_error": "In our tests of r²SCAN on three strongly magnetic metals, the net moment's fall with pressure was within 12% of the measured one in two of them, but three times too small in YFe₂, and in 29 crystals whose d ln m/d ln V was 1 or more, another meta-GGA found no magnetic order in half, and typically differed by a factor of two in the rest."}, "caution": "The crystal's structure or ground state is in some doubt; see the notes after the results.", "structure": {"cell": {"a": 7.62}, "sites": [["Mo", "4a", 0, 0, 0], ["Zn", "24d", 0, 0.25, 0.25]], "relaxed_in": "r²SCAN", "starting_structure": "a calculated one from the Materials Project"}, "values": {"log_moment_slope_with_log_volume": null, "hydrostatic_bulk_modulus_GPa": 109}, "ground_state": {"method": "r²SCAN", "program": "dft", "energy_above_hull_meV_per_atom": 4, "magnetic_order": "ferromagnetic"}, "notes_on_the_results": {"notes": ["With 2% less and more volume (steps of 0.02 in ln V), and the shape and atoms relaxed, in the same magnetic order, the pressure changes by +2.28 and −2.07 GPa, which is a bulk modulus of 109 GPa.", "The moments are too weak for a slope, at 0.039 μB per atom. From the squeezed cell to the stretched one, the integral of the spin density's size is 0.039, 0.039 and 0.039 μB per atom.", "The remaining notes are on the crystal's structure and ground state.", "DFT often gives a metal weak moments that the real one lacks, so this one's may not be real."]}, "run_times": {"this_property": ["r²SCAN relaxation in a fixed cell, 3 runs (7 atoms, 9×9×9 k-mesh, spin-polarised, 1 step): 9 to 17 s each on 16 vCPUs (AMD EPYC), summing to 42 s."]}}